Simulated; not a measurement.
{"formula": "Ti2Ni2In", "space_group": "P4_2/mnm", "property": "electric field gradients and quadrupole couplings", "method": {"name": "r²SCAN", "program": "our DFT code", "known_error": "In our tests on 74 crystals, 83 quadrupole couplings of various elements lay typically 10% from the measured ones, and within 25% four times in five, though small ones can be far off."}, "notes": ["The gradients are for atoms at rest. Vzz is the tensor's principal value of largest size. A coupling is the size of eQVzz/h, for the isotope's tabulated quadrupole moment Q (Stone, IAEA, INDC(NDS)-0833, 2021). A site's number counts its element's sites in the structure's order.", "Spin–orbit coupling is left out, which can move the gradients at and beside In. In our tests it moved some heavy elements' by next to nothing, and Bi's in Bi₂Se₃ by over half.", "The gradient at Ni is less sure than the known error says. In our repeats of gradients over 0.3 × 10²¹ V/m² that passed our other checks, our DFT code's and VASP's sizes differed by over a quarter at 17 of 48 sites of Ni and 12 of 44 of Ir, against 4% of all others."], "caution": "Some of these results are doubtful; see the notes after them.", "values": {"sites": {"Ti1": {"Vzz_1e21_V_per_m2": 3.51, "asymmetry": 0.33, "isotope": "49Ti", "quadrupole_coupling_size_MHz": 21.0, "highest_NQR_line_MHz": 4.44}, "Ti2": {"Vzz_1e21_V_per_m2": 3.66, "asymmetry": 0.67, "isotope": "49Ti", "quadrupole_coupling_size_MHz": 21.9, "highest_NQR_line_MHz": 4.46}, "Ni": {"Vzz_1e21_V_per_m2": -2.92, "asymmetry": 0.39, "isotope": "61Ni", "quadrupole_coupling_size_MHz": 11.5, "highest_NQR_line_MHz": 5.87}, "In": {"Vzz_1e21_V_per_m2": 12.1, "asymmetry": 0.0, "Vzz_axis": "along c", "isotope": "115In", "quadrupole_coupling_size_MHz": 226, "highest_NQR_line_MHz": 37.6}}}, "structure": {"cell": {"a": 6.89, "c": 6.202}, "sites": [["Ti", "4f", 0.1517, 0.1517, 0], ["Ti", "4g", 0.324, 0.676, 0], ["Ni", "8j", 0.3733, 0.3733, 0.2185], ["In", "4d", 0, 0.5, 0.25]], "relaxed_in": "r²SCAN", "starting_structure": "a calculated one from the Materials Project"}, "ground_state": {"method": "r²SCAN", "program": "our DFT code", "energy_above_hull_meV_per_atom": 0, "magnetic_order": "none"}, "notes_on_the_results": {"notes": ["By Löwdin's projections, In's p orbital along the axis of Vzz holds 0.78 electrons, and the two across it 1.00 each on average. These counts move charge from anions to cations, so they compare only between sites with like neighbours, and to about 0.03 electron. In our tests such counts followed large changes of a gradient, but not always those of about 10%.", "At Ti1, Ti2 and Ni, a coarser mesh of k-points may change the gradient by up to a quarter, or by 0.04 × 10²¹ V/m² where it is small."]}, "run_times": {"this_property": ["Our DFT code, r²SCAN single point with electric field gradients, 2 runs (20 atoms): 16 s (288 k-points) and 19 s (640 k-points) on 16 vCPUs (AMD EPYC).", "Our DFT code, r²SCAN single point (20 atoms, 288 k-points): 21 s on 16 vCPUs (AMD EPYC).", "Together these used 15 vCPU-minutes."]}}